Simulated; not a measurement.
{"film": "amorphous Al₂SiO₅", "guest": "Ba", "charge": "+2", "method": "Plane-wave PAW DFT in our DFT code, at Γ, in fixed periodic cells with one added atom of the guest. Many starts were proposed by a learned potential, and r²SCAN found every structure here, with a cutoff of 330 eV, coarse grids and a held total spin. Energies are single points at those structures, with a free spin and the program's search for lower electronic states, in r²SCAN, r²SCAN+rVV10 and PBEsol at 570 eV, and in HSE06 and DD-PBE0 at 510 eV. (The cutoffs are smooth, and the program's warnings quote their upper ends, 10% higher.) Another method may prefer another site, spin or path than r²SCAN's. DD-PBE0 is PBE0 with 1/ε∞ of exact exchange, here 0.39. A full shell with a wide gap was tested for a magnetic state only in r²SCAN. There is no spin–orbit coupling, and no thermal or zero-point term. A cell's highest filled and lowest empty Kohn–Sham levels are given where they lie at the guest, shifted for its images, which can put them outside the gap.", "cells": "The film is modelled by 6 periodic cells, with no surface, which were chosen from 8 for a low energy, a wide gap and few dangling bonds. First the learned potential PET-MAD-S 1.6 quenched them from the melt at a median rate of about 70 K/ps, with springs to keep hot anions from pairing. r²SCAN, in an earlier build of our DFT code, then aged each by keeping whichever of over 100 local disturbances lowered it, and r²SCAN+rVV10 relaxed it to zero stress. This record uses 2 of them.", "check_against_measurements": "This film and charge haven't been checked. In the method's main check, which it missed, singly charged ions' barriers in SiO₂ and As₂Se₃ were about a quarter too low. Six looser comparisons were from 56% too low to 31% too high, and four disputed or doubtful measurements were missed by factors of 2 to 9.", "known_errors": "Cells' barriers scatter by a median 21% of their mean. A missed chain leaves a barrier too high, and a missed site too low. Searched twice as hard from another seed, 11 barriers under 2.8 eV moved by a mean of 7% (37% at worst). Higher ones are usually too high: 11 moved by a mean of 12% (39% at worst), mostly downwards. The RPA, at r²SCAN's structures, differed from 113 full shells' barriers by a mean of 4%, and VASP's r²SCAN from 14 barriers by 1%. In cells four times as large, 9 barriers at charge +1 moved by a mean of 1.4%, and 3 other saddles weren't found again. Real films have rarer and deeper traps, and other defects, than a few small cells do.", "film_alone": {"atoms_in_a_cell": {"Al": 28, "O": 70, "Si": 14}, "density_g_per_cm3": 2.85, "r²SCAN_permittivity_at_Γ_as_a_median_of_three_cells": {"static": 6.53, "optical": 2.55}, "gap_at_Γ_eV": {"r²SCAN": 4.64, "r²SCAN+rVV10": 4.55, "PBEsol": 3.92, "HSE06": 5.75, "DD-PBE0": 7.94}}, "definitions": "A cell's barrier is the highest top on the lowest chain of hops found that takes the guest from its lowest site to a site at least 10 Å away, and counts from the lowest site. The search, in r²SCAN, pulled the guest from the low sites in many directions, ran elastic bands between some of them, converged the saddles that mattered, and relaxed to both sides of each. The other methods were run only at the first site and r²SCAN's one or two highest tops, so they can miss their own highest. It's that atom's own barrier, with no field and no other defect. The charge is the whole cell's, and the barrier has no correction for its images. The film's strain energy is that of its atoms as they stand, with the guest taken away, over the untouched film. Its lasting change compares the last site with the first, each emptied and relaxed. Two of the film's atoms count as bonded up to 0.33 Å over their covalent radii's sum, unless both are Si, Ge, B or P and they share two or more N, O or C neighbours. A bond is listed as broken or made only if their distance also changes by over 0.5 Å, and a metal's contacts with metals, Si or Ge aren't listed.", "this_charge's_mean_energy_over_the_stablest_at_mid-gap_eV": {"r²SCAN": 0.0, "HSE06": 0.0}, "mean_barrier_eV": {"r²SCAN": 4.09, "r²SCAN+rVV10": 4.1, "PBEsol": 3.78, "HSE06": 3.97, "DD-PBE0": 3.91}, "methods_spread_percent_of_r²SCAN's": 8, "methods_agree_on_the_cells'_order": true, "rates": {"about": "log₁₀ of the rate a second of such a move, from each method's mean barrier, with an assumed prefactor of 10¹³ a second, no field, and the film and the charge unchanged. An error of 0.2 eV is 1.5 powers of ten at 400 °C.", "100 °C": {"r²SCAN": -42.2, "r²SCAN+rVV10": -42.4, "PBEsol": -38.1, "HSE06": -40.6, "DD-PBE0": -39.8, "r²SCAN's_slowest_and_fastest_cells": [-43.0, -41.4]}, "400 °C": {"r²SCAN": -17.6, "r²SCAN+rVV10": -17.7, "PBEsol": -15.3, "HSE06": -16.7, "DD-PBE0": -16.3, "r²SCAN's_slowest_and_fastest_cells": [-18.0, -17.2]}}, "by_cell": {"cell 1": {"search": "11 paths that a learned potential proposed, 283 pulls and 10 bands met 107 sites and 54 converged saddles, in 15,503 force calls, of which the last 5,217 gained little or nothing.", "barrier_eV": {"r²SCAN": 4.03, "r²SCAN+rVV10": 4.03, "PBEsol": 3.68, "HSE06": 3.91, "DD-PBE0": 3.84}, "r²SCAN": {"lowest_site": {"film's_bonds_changed": {"broken": {"Al–O": 1}}, "neighbours_Å": "O 2.51, O 2.58, O 2.65, O 2.66, O 2.69, O 2.80, O 2.95", "guest's_Bader_charge_e": 1.67, "cell's_moment_μB": 0, "film's_strain_energy_eV": 1.29, "atoms_within_3.6_Å_of_the_guest_xyz": "O 0.51 -1.93 -1.51; O 0.25 -0.84 2.43; O -0.82 2.52 0.08; O 2.36 1.07 -0.62; O -2.23 0.16 1.48; O -1.67 -0.71 -2.13; O 2.18 0.67 1.87; Si -0.46 -1.59 -2.78; Si 2.75 1.75 0.79; Si 1.20 0.38 3.12; Al -2.86 -1.47 1.35; O 1.72 3.00 1.00"}, "highest_top": {"distance_from_the_lowest_site_Å": 3.4, "film's_bonds_changed_since_then": {"broken": {"Al–O": 4}, "made": {"Al–O": 3}}, "neighbours_Å": "O 2.49, O 2.56, O 2.61, O 2.66, O 2.68, O 2.73, O 2.78, O 3.13", "guest's_Bader_charge_e": 1.62, "cell's_moment_μB": 0, "film's_strain_energy_eV": 3.46, "atoms_within_3.6_Å_of_the_guest_xyz": "O 0.46 -1.38 2.02; O -0.26 -0.17 -2.54; O -2.19 -0.30 1.39; O 0.45 2.15 -1.50; O -0.83 1.40 2.13; O 2.16 -1.67 0.01; O 2.18 0.21 -1.70; Si 0.99 0.96 -2.48; Al -0.77 -0.48 2.89; Si 1.42 -2.41 1.26; O -1.93 -2.46 -0.23; Al -2.47 1.65 1.42; Si -3.00 -1.53 0.60; Si 3.03 -1.16 -1.29"}, "hops": [{"top_eV": 4.03, "neighbours_at_the_top_Å": "O 2.49, O 2.56, O 2.61, O 2.66, O 2.68, O 2.73, O 2.78, O 3.13", "next_site_eV": 0.42, "neighbours_there_Å": "O 2.44, O 2.51, O 2.68, O 2.68, O 2.72, O 2.87, O 2.96, O 3.03, O 3.10, O 3.17", "guest_moves_Å": 5.2, "film's_largest_move_Å": 0.7, "lesser_sites_passed": 2}, {"top_eV": 2.44, "neighbours_at_the_top_Å": "O 2.42, O 2.58, O 2.61, O 2.69, O 2.75, O 2.78, O 2.83, O 3.17, O 3.21, O 3.23", "next_site_eV": 1.88, "neighbours_there_Å": "O 2.45, O 2.50, O 2.65, O 2.77, O 2.80, O 2.89, O 2.89, O 3.02, O 3.38", "guest_moves_Å": 5.0, "film's_largest_move_Å": 1.1}, {"top_eV": 3.23, "neighbours_at_the_top_Å": "O 2.35, O 2.56, O 2.65, O 2.80, O 2.95, O 2.98, O 3.05, O 3.06, O 3.12, O 3.18, O 3.30", "next_site_eV": 2.89, "neighbours_there_Å": "O 2.34, O 2.56, O 2.61, O 2.91, O 2.92, O 2.96, O 2.96, O 2.99, Al 3.07, O 3.12, O 3.16, O 3.23", "guest_moves_Å": 1.4, "film's_largest_move_Å": 1.8, "lesser_sites_passed": 1}], "film's_bonds_changed_at_the_end": {"broken": {"Al–O": 5}, "made": {"Al–O": 6}}, "lasting_change_in_the_film_eV": 0.94}}, "cell 2": {"search": "3 paths that a learned potential proposed, 290 pulls (15 of them drawing together atoms of the film that had lost a bond) and 5 bands met 75 sites and 33 converged saddles, in 11,177 force calls, of which the last 7,279 gained little or nothing.", "barrier_eV": {"r²SCAN": 4.15, "r²SCAN+rVV10": 4.17, "PBEsol": 3.89, "HSE06": 4.02, "DD-PBE0": 3.99}, "r²SCAN": {"lowest_site": {"film's_bonds_changed": {"broken": {"Al–O": 1, "Si–O": 1}, "made": {"Si–O": 1}}, "neighbours_Å": "O 2.60, O 2.62, O 2.76, O 2.77, O 2.77, O 2.88, O 2.91, O 3.01, O 3.03", "guest's_Bader_charge_e": 1.65, "cell's_moment_μB": 0, "film's_strain_energy_eV": 1.43, "atoms_within_3.6_Å_of_the_guest_xyz": "O -2.25 -0.96 -0.89; O -0.06 -1.57 -2.09; O 0.21 -1.56 2.27; O 0.91 1.48 -2.16; O 2.03 0.12 1.88; O -1.21 2.38 1.10; O 1.39 2.41 0.86; O 1.06 -2.81 -0.03; O 2.88 0.80 -0.47; Si 2.64 1.34 1.02; Si 0.94 -2.77 -1.65; Al -1.79 -1.35 -2.55; O -1.41 0.44 -3.08; Si 0.05 3.33 0.78; Si -3.44 -0.10 -0.28; Si 1.79 -1.21 2.73; O -3.22 -0.12 1.36; Al 0.11 -3.19 1.42; O -3.15 1.51 -0.37"}, "highest_top": {"distance_from_the_lowest_site_Å": 7.4, "film's_bonds_changed_since_then": {"broken": {"Si–O": 2}, "made": {"Al–O": 1, "Si–O": 1}}, "neighbours_Å": "O 2.40, O 2.50, O 2.57, O 2.61, O 2.62, O 2.71", "guest's_Bader_charge_e": 1.6, "cell's_moment_μB": 0, "film's_strain_energy_eV": 4.03, "atoms_within_3.6_Å_of_the_guest_xyz": "O -1.20 0.34 -2.06; O -0.99 -1.58 1.66; O 1.73 1.22 1.46; O -2.61 -0.02 0.13; O 1.67 -1.46 1.40; O 0.77 2.06 -1.59; Si 0.07 1.08 -2.66; Si 0.35 -2.44 1.86; O 1.30 -0.03 -2.80; Si 2.44 -0.13 1.99; Al -2.59 -0.86 1.64; Al -2.85 0.51 -1.52; O 3.46 0.30 -0.59; O 0.17 -2.38 -2.63"}, "hops": [{"top_eV": 2.03, "neighbours_at_the_top_Å": "O 2.44, O 2.60, O 2.63, O 2.65, O 2.66, O 2.81, Si 2.82, O 3.20, O 3.23, O 3.33", "next_site_eV": 0.8, "neighbours_there_Å": "O 2.49, O 2.58, O 2.62, O 2.74, O 2.79, O 2.81, O 2.89, O 2.98, O 3.16, O 3.18", "guest_moves_Å": 3.6, "film's_largest_move_Å": 0.8}, {"top_eV": 2.37, "neighbours_at_the_top_Å": "O 2.42, O 2.56, O 2.67, O 2.73, O 2.79, O 2.81, O 2.82, O 2.95, O 3.05", "next_site_eV": 1.77, "neighbours_there_Å": "O 2.41, O 2.56, O 2.67, O 2.71, O 2.75, O 2.77, O 2.86, O 2.97, O 3.04", "guest_moves_Å": 0.1, "film's_largest_move_Å": 1.2}, {"top_eV": 3.35, "neighbours_at_the_top_Å": "O 2.41, O 2.57, O 2.64, O 2.65, O 2.67, O 3.17", "next_site_eV": 0.85, "neighbours_there_Å": "O 2.59, O 2.65, O 2.66, O 2.76, O 2.77, O 2.80, O 2.85, O 2.97, O 2.99", "guest_moves_Å": 4.9, "film's_largest_move_Å": 0.9, "lesser_sites_passed": 2}, {"top_eV": 4.15, "neighbours_at_the_top_Å": "O 2.40, O 2.50, O 2.57, O 2.61, O 2.62, O 2.71", "next_site_eV": 1.35, "neighbours_there_Å": "O 2.65, O 2.66, O 2.77, O 2.82, O 2.83, O 2.93, O 3.16", "guest_moves_Å": 5.2, "film's_largest_move_Å": 0.4}, {"top_eV": 1.88, "neighbours_at_the_top_Å": "O 2.61, O 2.71, O 2.72, O 2.79, O 2.94, O 3.02, O 3.14, O 3.15", "next_site_eV": 1.56, "neighbours_there_Å": "O 2.56, O 2.84, O 2.85, O 2.87, O 2.98, O 2.99, O 3.05, O 3.10, O 3.25", "guest_moves_Å": 0.8, "film's_largest_move_Å": 1.2}], "film's_bonds_changed_at_the_end": {"broken": {"Al–O": 1, "Si–O": 1}, "made": {"Al–O": 3, "Si–O": 1}}, "lasting_change_in_the_film_eV": 0.43}}}, "doubts": ["Some of these results are doubtful; see the notes after them."], "notes_on_the_results": {"doubts": ["In cell 1 the guest leaves the film damaged, so a lower way probably exists, which may be a collective one."]}, "run_times": ["further relaxations at one charge, in r²SCAN at the searches' cutoff, in our DFT code, 2 runs (113 atoms): 57 to 70 s each on one H100.", "a stretch of the search for hops, in r²SCAN at the searches' cutoff, in our DFT code, 5 runs (113 atoms): 318 to 680 s each on one H100.", "searches for saddles and their ends with a learned potential, and not DFT, 4 runs (113 atoms): 376 to 665 s each on one shared H100.", "saddles from proposed paths, in r²SCAN at the searches' cutoff, in our DFT code, 2 runs (113 atoms): 85 to 190 s each on one H100.", "bands that could complete a lower chain, in r²SCAN at the searches' cutoff, in our DFT code (113 atoms): 19 s on one H100.", "single points in r²SCAN, with the search for lower states, in our DFT code, 7 runs (112 to 113 atoms): 61 to 386 s each on 8 vCPUs (AMD EPYC 9755).", "single points in r²SCAN, then r²SCAN+rVV10, then PBEsol, with the search for lower states, in our DFT code, 4 runs (113 atoms): 61 to 98 s each on 8 vCPUs (AMD EPYC 9755).", "single points in HSE06, then DD-PBE0, with the search for lower states, in our DFT code, 4 runs (113 atoms): 14 to 22 s each on one H100.", "relaxations of the film with the guest taken out, in r²SCAN at the searches' cutoff, in our DFT code, 2 runs (112 atoms): 249 to 261 s each on 4 vCPUs (AMD EPYC 9755)."]}